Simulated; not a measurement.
{"title": "Infrared bands before and after a step. First ligand exchange, on hydroxylated monoclinic HfO₂(-111), with 2.3 terminal OH and 2.3 bridging OH per nm²: WF₆ binds at O–H and loses F as HF", "sort": "first ligand exchange", "process": "Steps of this sort occur in a precursor's half-cycle of atomic layer deposition. These molecules and this surface are one of many combinations that were calculated for comparison, and need not be a working process.", "notation": "A star marks what is bound to the surface.", "surface": "hydroxylated monoclinic HfO₂(-111), with 2.3 terminal OH and 2.3 bridging OH per nm²", "molecules": ["WF₆, tungsten hexafluoride", "HF, hydrogen fluoride"], "series": [{"series": "on several surfaces: WF₆ binds at X–H and loses F as HF", "what_changes": "the surface", "here": "hydroxylated monoclinic HfO₂(-111), with 2.3 terminal OH and 2.3 bridging OH per nm²"}, {"series": "on hydroxylated monoclinic HfO₂(-111), with 2.3 terminal OH and 2.3 bridging OH per nm²: MF₆ binds at O–H and loses F as HF", "what_changes": "the central atom M", "here": "W"}, {"series": "on hydroxylated monoclinic HfO₂(-111), with 2.3 terminal OH and 2.3 bridging OH per nm²: WL₆ binds at O–H and loses L as HL", "what_changes": "the ligand L", "here": "F"}, {"series": "on hydroxylated monoclinic HfO₂(-111), with 2.3 terminal OH and 2.3 bridging OH per nm²: WF₆ loses one F after another, the first as it arrives from the gas", "what_changes": "the number of ligands already lost", "here": 0}], "method": {"structures": "The slab was cut from the bulk crystal, with 3 trilayers, of which the lowest is held. Water was split on it, at places that were sought with the learned potential PET-MAD and ranked in r²SCAN+rVV10. Its back has the same ending, which is held too. The cell has r²SCAN+rVV10's own lattice constants. A terminal OH can lean over to bridge two Hf at almost no change of energy, so an adsorbate can move it. On the like face of ZrO₂ every OH is bridging. A learned potential (or in a few steps a rule) proposed the step's product, and r²SCAN+rVV10 in our DFT code relaxed it and the surface before the step. Lower forms may exist. The periodic cell is 11.87 by 12.09 Å at 114°, with about 10 Å of vacuum along z. For this record each method relaxed all but the 45 held atoms again, in that same cell, by our quasi-Newton optimiser on VASP's forces, to 0.015 eV/Å unless a doubt says otherwise.", "dft": "Plane-wave PAW DFT in VASP 6.6.1, with a cutoff of 520 eV, the Γ point alone, Gaussian smearing of 0.01 eV, a dipole correction, and no spin unless a note says so. A value is r²SCAN+rVV10's unless it names another method.", "vibrations": "Each method's force constants are from central differences of its forces, at ±0.03 Å, or ±0.015 Å for an H on C, N, O, F or another H. Only the atoms whose positions are listed move: the added and the reacting groups, some other groups whose bond to H the step stretches, shortens or turns, and some of the atoms that hold them. The others are held in place, and atoms that a translation of the slab relates share their constants.", "bands": "A band gathers nearby modes with one assignment, and gives their summed intensity and their mean wavenumber, weighted by the intensities of r²SCAN+rVV10's modes. Another method's modes, and those with every moving H replaced by D, are matched by overlap, and left out where that is poor. Modes under 300 cm⁻¹ aren't given, nor the slab's own, nor most that are dark because like groups move out of phase. A band's coupling is the kinetic energy that the held neighbours would have as free masses, as a share of its own. It's stated from 4%, where the band is less sure, and the band is left out from 8%, or from 30% for a ligand's own motion. Some that are given still lie among the slab's own phonons, and would mix with them.", "assignments": "Our code makes the assignments, by each bond's share of the potential energy and the bends' kinetic energies. Shares are rough for bends, and for bonds in a ring or a bridge, so a name with a share under half is unsure too. “On” lists a group's bonded neighbours, and a dash says nothing of a bond's order. Symmetric and antisymmetric compare a bridge's bonds to like atoms, and otherwise the like bonds of the atom that is named first. A skeletal bend changes the directions of the named atom's bonds to heavy atoms. Its share is scaled down above 1100 cm⁻¹, where such motion is mostly recoil. A group is called hydrogen-bonded if its H points towards a C, N, O or F within 2.2 Å, and weakly so within 2.6 Å. Those limits are 2.3 and 2.9 Å for a heavier chalcogen or halogen, and 1.8 and 2.05 Å for a hydride. A force constant is the Cartesian one between the bond's two atoms, along the bond, and not a valence one.", "intensities": "An intensity is the usual double-harmonic one, per mole of cells, for only the named directions of the field. The normal one is from the slope of the whole cell's dipole, so it includes the slab's screening, and is that for a field in the vacuum. That slope is found from the forces in fields of ±0.1 V/Å in PBEsol, and otherwise from the displacements. The in-plane one sums both directions, from PBEsol's Born charges by perturbation theory, with no dipole correction. These are rough on so few k-points, and what their sum misses zero by is taken off the slab's own heavy atoms.", "anharmonicity": "“With anharmonicity” is an estimate for stretches of H, which takes each bond as a Morse oscillator whose exponent is from DFT's forces at ±0.06 Å, with one exponent for all of a carbon's H. It's rough for hydrogen-bonded groups."}, "known_errors": ["Against 27 measured bands of groups on oxides and nitrides, mostly as powders or films, r²SCAN+rVV10's wavenumbers (with anharmonicity for stretches of H, and otherwise harmonic) are a median 1.5% off, or 27 cm⁻¹, with 11 too high. 25 are within 6%, and the worst is 9% off. Of 24 differences of 20 cm⁻¹ or more between like bands, 19 have the right sign, and their median error is 60%. 2 more measured bands couldn't be matched with a calculated one. 1 hadn't finished, and couldn't turn the verdict. That missed our marks, which were a median of 2.5%, nine in ten within 6%, four signs in five, and differences to 50%.", "Intensities weren't checked on surfaces. In 21 measured bands of 8 small gases, r²SCAN+rVV10's are a median 18% off, and lie between 0.7 and 1.6 times the measured ones, which are themselves unsure by 10 to 20%.", "The former's intensities of over 10 km/mol changed by a median of under 1% (at most 87%).", "The former's intensities of over 10 km/mol changed by a median 3% (at most 25%).", "Wavenumbers are unscaled, and are for this one structure at rest, with its periodic images moving in phase. Overtones, Fermi resonances, line widths, temperature, other conformers and sites, and coupling to groups that are held are all left out."], "before_the_step": {"moving_atoms": "HfH₃O₄", "modes_given": "10 of 24", "strongest_left_out_for_their_coupling": ["antisymmetric Hf–O stretch of OH on two Hf", "symmetric Hf–O stretch of OH on two Hf", "Hf–O stretch of OH on two Hf"], "positions_Å": "Hf97 -3.62 9.28 13.55; O109 -1.55 8.93 14.15; O115 -5.19 6.40 14.84; O116 1.07 10.07 14.84; H118 -4.68 7.15 15.24; H119 1.59 10.83 15.24; O121 -3.91 8.69 15.47; H124 -3.13 8.65 16.02"}, "after_the_step": {"moving_atoms": "Hf₃WH₂O₄F₅", "modes_given": "19 of 45", "strongest_left_out_for_their_coupling": ["antisymmetric W–F stretch of F on Hf and W", "antisymmetric Hf–O stretch of OH on two Hf", "symmetric W–F stretch of F on Hf and W", "symmetric Hf–O stretch of OH on two Hf"]}, "difference_spectrum": {"about": "r²SCAN+rVV10's harmonic spectrum of the moving groups alone, after the step less before, for a field along the normal, with Gaussian lines 20 cm⁻¹ wide at half height. These are its largest peaks above 1150 cm⁻¹ that come from the bands given, each as the km/mol of one line of the same height. A band that only shifts makes a loss beside a gain, though one of the two can be too low or too weak to be listed. Gases aren't included. Nor are any groups that were held, whose intensities can change by as much or more, as an adsorbate screens or turns them.", "peaks": [{"per_cm": 3809, "mostly": "O–H stretch of OH on Hf"}, {"per_cm": 3569, "mostly": "O–H stretch of hydrogen-bonded OH on two Hf"}, {"per_cm": 3383, "mostly": "O–H stretch of hydrogen-bonded OH on two Hf"}, {"per_cm": 3110, "mostly": "O–H stretch of hydrogen-bonded OH on two Hf"}], "held_groups": "By PBEsol's forces in fields of ±0.1 V/Å, and with each bond as a local mode, the held bonds' stretches' summed normal intensity goes from 62 to 64 km/mol for 3 O–H."}, "run_times": ["r²SCAN+rVV10 relaxation in VASP, after a rough warm-up in PBEsol, 4 runs (126 to 131 atoms): 1,582 to 7,788 s each on 32 vCPUs (AMD EPYC, Intel Xeon).", "r²SCAN+rVV10 force constants and dipole derivatives by finite differences in VASP, after a rough warm-up in PBEsol, 8 runs (126 to 131 atoms): 2,249 to 15,159 s each on 32 vCPUs (AMD EPYC).", "rev-vdW-DF2 relaxation in VASP, after a rough warm-up in PBEsol, 4 runs (126 to 131 atoms): 1,130 to 13,530 s each on 16 vCPUs (AMD EPYC).", "rev-vdW-DF2 force constants and dipole derivatives by finite differences in VASP, after a rough warm-up in PBEsol, 6 runs (126 to 131 atoms): 1,731 to 16,432 s each on 16 vCPUs (AMD EPYC, Intel Xeon).", "PBEsol relaxation in VASP, after a rough warm-up in PBEsol, 4 runs (126 to 131 atoms): 1,282 to 10,115 s each on 16 vCPUs (AMD EPYC).", "PBEsol force constants and dipole derivatives by finite differences in VASP, after a rough warm-up in PBEsol, 6 runs (126 to 131 atoms): 1,556 to 11,997 s each on 16 vCPUs (AMD EPYC, Intel Xeon).", "PBEsol Born charges by perturbation theory in VASP, after a rough warm-up in PBEsol, 2 runs (126 to 131 atoms): 5,825 to 14,161 s each on 16 vCPUs (AMD EPYC, Intel Xeon).", "PBEsol forces in two fields along the normal in VASP, after a rough warm-up in PBEsol, 2 runs (126 to 131 atoms): 682 to 695 s each on 16 vCPUs (AMD EPYC)."]}